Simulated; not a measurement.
{"formula": "BiGa2Te4", "space_group": "I4/m", "property": "electric field gradients and quadrupole couplings", "method": {"name": "r²SCAN+rVV10", "program": "dft", "known_error": "In our tests on 74 crystals, none a known magnet or with a U, 83 quadrupole couplings lay typically 10% from the measured ones, but small ones can be far off, and in four salts with nearly degenerate d orbitals Fe's Mössbauer splittings were mostly 1.6 to 3 times too large."}, "notes": ["The gradients are for atoms at rest. Vzz is the tensor's principal value of largest size. A coupling is the size of eQVzz/h, for the isotope's tabulated quadrupole moment Q (Stone, IAEA, INDC(NDS)-0833, 2021, and for Bi arXiv:2503.19488). The gradients are calculated with harder PAW data than usual, which can change the gradients at elements other than Bi by about a tenth.", "Spin–orbit coupling is left out, which can move the gradients at and beside Bi and Te. In our tests it moved some heavy elements' by next to nothing, and Bi's in Bi₂Se₃ by over half.", "The gradients are those of the magnetic state, whose order, uneven filling of the orbitals or slight distortion can give a site a gradient or an asymmetry that the structure's symmetry forbids. Where it makes a site's atoms differ, the largest is given. An NQR line leaves out the hyperfine field of that order, which would split it.", "The remaining notes are on the crystal's structure and ground state.", "The ground state's two gaps alone don't show whether spin–orbit coupling has inverted the bands.", "Without spin–orbit coupling, the gap in r²SCAN+rVV10 of a compound of Pb, Bi or Po can be far wider than the real one, as it is in PbTe and Bi₂Te₃.", "With spin–orbit coupling a gap in r²SCAN+rVV10 is usually too narrow, unless the bands are inverted, so it needn't be nearer the real one than the gap without.", "r²SCAN+rVV10 can choose the wrong magnetic order, or give one to a crystal that really has none."], "caution": "The crystal's structure or ground state is in some doubt; see the notes after the results.", "structure": {"cell": {"a": 8.193, "c": 6.784}, "sites": [["Bi", "2a", 0, 0, 0], ["Ga", "4d", 0, 0.5, 0.25], ["Te", "8h", 0.1868, 0.3377, 0]], "relaxed_in": "r²SCAN+rVV10", "starting_structure": "a calculated one from the Alexandria database"}, "values": {"sites": {"Bi": {"Vzz_1e21_V_per_m2": -56.1, "asymmetry": 0.01, "Vzz_axis": "along c", "isotope": "209Bi", "quadrupole_coupling_size_MHz": 572, "highest_NQR_line_MHz": 95.4}, "Ga": {"Vzz_1e21_V_per_m2": -0.76, "asymmetry": 0.07, "isotope": "69Ga", "quadrupole_coupling_size_MHz": 3.15, "highest_NQR_line_MHz": 1.58}, "Te": {"Vzz_1e21_V_per_m2": -19.7, "asymmetry": 0.64}}}, "ground_state": {"method": "r²SCAN+rVV10", "program": "dft", "energy_above_hull_meV_per_atom": 82, "magnetic_order": "antiferromagnetic"}, "notes_on_the_results": {"notes": ["By Löwdin's projections, Bi's p orbital along the axis of Vzz holds 1.04 electrons, and the two across it 0.81 each on average. These counts move charge from anions to cations, so they compare only between sites with like neighbours, and to about 0.03 electron. In our tests such counts followed large changes of a gradient, but not always those of about 10%.", "The remaining notes are on the crystal's structure and ground state.", "The crystal lies 82 meV per atom above another structure of this formula, one built by analogy with a form of BiGa₂Se₄, in space group P4/nnc.", "A non-collinear magnetic order, of which none was calculated, is likely to be lower."]}, "run_times": {"this_property": ["r²SCAN+rVV10 single point with electric field gradients (14 atoms, 180 k-points, spin-polarised, 800 eV cutoff): 3.8 min on 16 vCPUs (Intel Xeon).", "r²SCAN+rVV10 single point (14 atoms, 180 k-points, spin-polarised): 1.9 min on 16 vCPUs (Intel Xeon).", "Together these used 92 vCPU-minutes."]}}